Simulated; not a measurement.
{"material": "amorphous Zn₅₅Si₃₀Ga₁₅ oxide", "nominal_atomic_percent": {"Ga": 6.32, "O": 57.89, "Si": 12.63, "Zn": 23.16}, "how_its_cells_were_made": "The learned potential PET-MAD-S 1.6 cooled 6 melts of about 97 atoms (starting temperature 3400 to 4000 K) at 76 to 88 K/ps, with its pressure corrected to DFT's, to 45% of their starting temperature, and then to 300 K in a few ps. VASP, in r²SCAN+rVV10 without spin, then relaxed each glass's atoms and volume at 0 K. Springs kept the hot anions from pairing. So fast a quench leaves more disorder than a real glass has, and the composition may really crystallise or unmix.", "cells": 6, "density": {"method": "The volume that VASP's r²SCAN+rVV10 gave after the learned potential's quench.", "known_error": "It was 4% from the measured density (root mean square) in 45 oxide glasses and dense films.", "g_per_cm3": 4.31}, "thermal_conductivity": {"method": "Calculated by the harmonic theory of Allen and Feldman, in r²SCAN+rVV10 without spin, by our plane-wave PAW DFT code. That relaxed each cell's atoms again at its volume, to 0.003 eV/Å, and found its force constants by perturbation theory, at 500 eV and Γ. They were interpolated to 4×4×4 wavevectors, with the long-ranged forces of the Born charges. A mode's diffusivity sums its couplings to the others by the heat flux, and we gave that sum's delta function a Gaussian's standard deviation of 1.1 to 1.2 meV, which is four spacings of the lower half of the modes. The modes have Bose–Einstein statistics, and the structure is frozen at every temperature. Anharmonicity, the long free paths of sound waves, any electrons' heat and a film's interfaces are left out.", "known_error": "It usually reads low, and it failed its check on films. For about 55 bulk oxide glasses at room temperature, it gave a median 0.8 of the measured value, and 0.65 to 1.1 for eight in ten. About a quarter of those were measured as diffusivities, which we multiplied by our own heat capacities. For 19 oxide and nitride films the median was 0.8 too, but that range was 0.5 to 1.6, and it predicted the changes between one laboratory's films no better than assuming none. In–Zn and In–Ga–Zn oxides read 0.45 to 0.75, and no oxide of Hf or Zr could be checked. Other temperatures are nearly unchecked, and the cold values can be much lower still, as Si₃N₄'s was at 100 K.", "numerical_tests": "In tests on three to fourteen oxide cells each, other k-points, a higher cutoff or HSE06 moved the value at 300 K by under 2%. Twice the atoms moved Al₂O₃'s by 2%, and SiO₂'s by −1 ± 8%. VASP's force constants, with our own sum, agreed within 3% in two cells.", "at_300_k_w_per_m_k": 0.679, "its_standard_error_over_the_cells": 0.02, "by_cell_at_300_k_w_per_m_k": {"1": 0.726, "2": 0.608, "3": 0.665, "4": 0.674, "5": 0.685, "6": 0.718}, "thermal_diffusivity_at_300_k_mm2_per_s": 0.287, "by_temperature_w_per_m_k": {"100 K": 0.412, "150 K": 0.524, "200 K": 0.596, "250 K": 0.644, "300 K": 0.679, "400 K": 0.724, "500 K": 0.751, "600 K": 0.767}}, "minimum_thermal_conductivity": {"method": "Cahill and Pohl's formula, for comparison, with the speeds of sound from Voigt's averages of VASP's r²SCAN+rVV10 elastic constants. For those a learned potential proposed how the ions follow a strain.", "known_error": "For about 75 oxides and nitrides, the value at 300 K was a median 1.0 times the measured one, and 0.7 to 1.6 for eight in ten. Such cells' Young's moduli average about a fifth under the measured ones, so the speeds are probably a tenth low.", "longitudinal_and_transverse_speeds_km_per_s": [5.18, 2.71], "at_300_k_w_per_m_k": 0.97, "at_high_temperature_w_per_m_k": 1.1}, "thermodynamics": {"method": "Our harmonic sums over the same r²SCAN+rVV10 modes of our DFT code, at constant volume.", "known_error": "They weren't checked against measurements. They leave out anharmonicity, expansion, the glass transition and the configurational entropy.", "heat_capacity_j_per_g_k": {"100 K": 0.245, "150 K": 0.351, "200 K": 0.435, "250 K": 0.499, "300 K": 0.55, "400 K": 0.62, "500 K": 0.663, "600 K": 0.692}, "vibrational_entropy_at_300_k_j_per_k_and_mole_of_atoms": 19.6, "zero_point_energy_mev_per_atom": 77.3}, "vibrations": {"method": "Our sums over the same harmonic r²SCAN+rVV10 modes and Allen–Feldman diffusivities of our DFT code, with the cells pooled. A participation ratio is 1 where all atoms share a mode's energy equally.", "known_error": "They weren't checked against measurements. In four cells of various glasses, VASP's wavenumbers agreed within about 5 cm⁻¹ (root mean square). So small a cell describes the lowest band poorly, and overstates a localised mode's participation ratio.", "columns": ["per cent of the modes", "their mean diffusivity in mm²/s", "per cent of the conductivity at 300 K", "their mean participation ratio at Γ", "per cent of the infrared intensity at Γ, by the Born charges of every cell"], "by_wavenumber_per_cm": {"0 to 100": [10.3, 0.52, 26.0, 0.26, 1.0], "100 to 200": [19.8, 0.391, 36.3, 0.36, 4.0], "200 to 300": [14.6, 0.267, 17.1, 0.39, 6.8], "300 to 400": [10.6, 0.166, 6.9, 0.32, 6.8], "400 to 500": [10.8, 0.156, 5.7, 0.26, 12.0], "500 to 600": [9.8, 0.158, 4.4, 0.21, 13.5], "600 to 700": [6.4, 0.111, 1.7, 0.13, 7.0], "700 to 800": [3.5, 0.05, 0.3, 0.08, 4.0], "800 to 900": [3.8, 0.064, 0.3, 0.09, 11.3], "900 to 1000": [5.7, 0.141, 0.9, 0.12, 17.8], "1000 to 1100": [3.5, 0.116, 0.3, 0.07, 11.5], "1100 to 1200": [1.2, 0.091, 0.1, 0.04, 4.2]}}, "dielectric_response": {"method": "Perturbation theory in r²SCAN+rVV10 by our DFT code, on a shifted 2×2×2 mesh, with the ions' part from the harmonic modes at Γ. One soft mode can dominate that part in a cell, so these are medians over every cell.", "known_error": "These weren't themselves checked against measurements. In 356 oxide cells both constants were a median 2% above those of a method in VASP, whose static constant erred by about 25% against measured oxides. That one was 1.6 to 1.8 times too high for five of nine films with much La or Zr, and only 0.4 to 0.6 of the four highest measured constants, those of Nb₂O₅, SrTa₂O₆, LaLuO₃ and a bismuth borate.", "electronic_dielectric_constant": 3.16, "static_dielectric_constant": 9.44, "mean_born_charges_e": {"Ga": 2.76, "O": -1.83, "Si": 3.19, "Zn": 2.08}}, "run_times": ["r²SCAN+rVV10 relaxation, perturbation theory with a field and Allen–Feldman sums in our DFT code, 6 runs (95 to 100 atoms): 435 to 571 s each on 16 vCPUs (AMD EPYC)."]}